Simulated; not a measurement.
{"formula": "CaZn(CO3)2", "space_group": "R-3", "property": "point defect", "of": {"defect": "Cl on O's site"}, "method": {"name": "HSE06 supercell at one k-point, with the atoms held where r²SCAN left them after a search in PBEsol, and corrected for its size", "program": "VASP 6.6.1, with our DFT code for the band gap and the permittivities, and pydefect 0.10.1 for the correction"}, "notes": ["Charges from +1 to −1 were calculated, in a supercell of 80 atoms whose images lie 9.6 Å apart. There, at one mean-value k-point, away from Γ, VASP relaxed eleven defect structures with PBEsol, and then, with r²SCAN, the best at each charge that the defect held. A relaxation stops, often at its first step in the second functional, once it is predicted to gain under 4 meV more in the first or 8 meV in the second, and that gain is counted. One that runs out of steps may have up to 50 meV left. The size correction (after Kumagai and Oba) uses a static permittivity of 8.0 to 9.9 by axis.", "Only the nearest neighbours are listed, so longer bonds may be left out.", "The remaining notes are on the crystal's structure and ground state.", "The gap in r²SCAN is typically 20 to 30% too narrow, by our tests."], "caution": "Some of these results are doubtful; see the notes after them.", "structure": {"cell": {"a": 4.812, "c": 16.017}, "sites": [["Ca", "3a", 0, 0, 0], ["Zn", "3b", 0, 0, 0.5], ["C", "6c", 0, 0, 0.2423], ["O", "18f", 0.0275, 0.2799, 0.2436]], "relaxed_in": "r²SCAN", "starting_structure": "a calculated one from the Materials Project"}, "values": {"host_band_gap_eV": 6.18, "stable_charges": [1, -1], "further_charges_may_be_stable": true, "transition_levels": [{"charges": "+1/-1", "above_valence_band_eV": 4.14, "below_conduction_band_eV": 2.04}]}, "ground_state": {"method": "r²SCAN", "program": "our DFT code", "energy_above_hull_meV_per_atom": 1, "magnetic_order": "none"}, "notes_on_the_results": {"notes": ["VASP then ran HSE06 on three of the defect's structures and on the perfect cell, with the atoms held. Those are the states that were stable in r²SCAN or might become so, and the hybrid hasn't tested any other charge. The valence-band top is the perfect cell's highest level, moved by r²SCAN's step from its k-point to the true top, and the gap of 6.2 eV is HSE06's by our DFT code.", "As the Fermi level rises through the gap, the defect's charge goes from +1 to −1. (+1/−1) lies 4.14 eV above the valence-band top and 2.04 eV below the conduction-band bottom. It takes more than one electron at once, but there the charge 0 lies 0.04 eV higher, so near that a negative U isn't shown.", "Counting from the valence-band top, the study from r²SCAN's energies, in the same gap, has (+1/0) at 3.99 eV; (0/−1) at 4.00 eV.", "At a charge of +1, it has 1 C at 1.79 Å, 1 Zn at 2.44 Å and 1 Ca at 2.68 Å, where O had 1 C at 1.29 Å, 1 Zn at 2.10 Å and 1 Ca at 2.36 Å. At a charge of −1, it has 1 Zn at 2.26 Å, 2 Ca at 2.55 to 2.80 Å and 1 C at 2.62 Å, where O had 1 C at 1.29 Å, 1 Zn at 2.10 Å and 1 Ca at 2.36 Å, and lies 0.6 Å off the site, and one C atom has moved 1.1 Å away from the defect's site.", "HSE06 often makes so wide a gap too narrow, by a few tenths of an eV or, in the widest, by over 2 eV, so levels may lie further from one edge or both than is given, and one just inside the true gap may be missed."], "on_the_method": {"known_error": "Twenty donors' levels were 0.13 eV from measured ones on average, but the eight deeper than 0.1 eV were 0.3 off and the worst 1.2."}}, "run_times": {"this_property": ["Our DFT code, r²SCAN single point (10 atoms, 98 k-points): 5 s on 4 vCPUs (AMD EPYC).", "Our DFT code, HSE06 single point with band energies (10 atoms, 4×4×4 k-mesh, bands at 2 k-points): 18 s on 16 vCPUs (AMD EPYC).", "Our DFT code, r²SCAN single point with band energies (10 atoms, 196 k-points, bands at 4 k-points): 7 s on 4 vCPUs (AMD EPYC).", "Our DFT code, r²SCAN DFPT Γ-point phonons, permittivity and Born charges with their ground state (10 atoms, 98 k-points, further k-points of its own for the field's response): 14 s on 16 vCPUs (AMD EPYC).", "pydefect, finite-size charge corrections, 12 runs: 1 to 3 s each on 4 vCPUs (AMD EPYC), summing to 24 s.", "Its runs, timed or not, include those on the perfect crystal, and the semilocal search for the defect's structures."]}}